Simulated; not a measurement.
{"formula": "Mg0.75V0.25S", "space_group": "Fm-3m", "property": "random alloy", "of": {"alloy": "Mg1-xVxS", "x": 0.25}, "method": {"name": "r²SCAN on a special quasirandom cell of 64 atoms, at 0 K and without the entropy of mixing; the gap is HSE06's without spin–orbit coupling, from that cell's highest filled level to its lowest empty one", "program": "The DFT code, and icet 4.0 for the arrangement", "known_error": "In our tests on 44 magnetic insulators of 3d metals, HSE06 missed the measured gap, mostly an edge of absorption, by 0.7 eV on average, and was usually too wide."}, "notes": ["The gap is that of one small arrangement, whose outermost levels may lie on a few atoms, so it can differ in a larger cell.", "The cell's spins were started in the antiferromagnetic order that was found for VS. No other start was tried, so a lower state may exist, and a real alloy's spins may be disordered. The mixing energy is taken from each end member's own lowest state, which for MgS has no moments.", "Without a U, r²SCAN's gap in a compound with moments on an open d shell can be several times too narrow, or missing.", "r²SCAN can choose the wrong magnetic order for an end member, or give one to a crystal that really has none.", "The distances are means over each shared site's 6 nearest atoms.", "The formation energy is relative to hcp Mg, bcc V and orthorhombic S₈."], "values": {"band_gap_eV": 2.96, "mixing_energy_meV_per_atom": 5.5, "interaction_parameter_eV_per_shared_site": 0.059, "formation_energy_eV_per_atom": -1.554, "net_spin_moment_μB_per_atom": 0.0, "mean_sizes_of_spin_moments_in_atomic_spheres_μB": {"V": 2.42}, "density_g_per_cm3": 3.03, "volume_Å3_per_atom": 17.25, "volume_above_vegards_law_percent": 0.4, "mean_nearest_neighbour_distances_Å": {"Mg–S": 2.59, "V–S": 2.56}}, "structure": {"cell": {"a": 5.167}, "sites": [[{"Mg": 0.75, "V": 0.25}, "4a", 0, 0, 0], ["S", "4b", 0.5, 0.5, 0.5]], "relaxed_in": "r²SCAN", "starting_structure": "one between the relaxed MgS and VS, both begun in the structure of MgS, which is a measured one from the Crystallography Open Database"}, "ground_state": {"method": "r²SCAN", "program": "dft", "energy_above_hull_meV_per_atom": 33}, "notes_on_the_results": {"notes": ["Among measured and predicted phases the hull is of MgS (Fm-3m) and VS (P6_3/mmc), and lies 28 meV per atom below the end members in this structure, from which the mixing energy is taken.", "The search for the arrangement kept half of the V atoms on the sites of each direction of spin, as a random alloy has them on average.", "The structure is the supercell's average, in MgS's symmetry, and the atoms lie up to 0.07 Å from its sites. A learned potential took the relaxation's first steps, and DFT finished it."]}, "run_times": {"this_property": ["r²SCAN single point, 2 runs (2 atoms): 4 s (6×6×6 k-mesh, spin-polarised) and 5 s (1,024 k-points) on 4 vCPUs (Intel Xeon).", "r²SCAN single point (64 atoms, 36 k-points, spin-polarised): 8.4 min on 16 vCPUs (Intel Xeon).", "r²SCAN relaxation (2 atoms, 6×6×6 k-mesh, 4 steps): 3 s on 4 vCPUs (Intel Xeon).", "r²SCAN relaxation (64 atoms, 3×3×3 k-mesh, spin-polarised, 6 steps): 3.2 min on 16 vCPUs (AMD EPYC).", "r²SCAN single point with band energies, 3 runs (2 atoms, 6×6×6 k-mesh): from 3 s (bands at 18 k-points) to 4 s (bands at 68 k-points) on 4 vCPUs (Intel Xeon), summing to 10 s.", "r²SCAN single point with band energies, 2 runs (64 atoms, 36 k-points, spin-polarised): 11 min (bands at 44 k-points) and 12 min (bands at 24 k-points) on 16 vCPUs (Intel Xeon).", "The learned potential PET-OMat, first guess at the structure, which DFT may not use (2 atoms): 11 s on 4 vCPUs (AMD EPYC).", "r²SCAN single point, 22 runs: from 3 s (2 atoms, 7×7×7 k-mesh, light settings) to 29 s (8 atoms, 432 k-points, spin-polarised) on 4 vCPUs, summing to 3.0 min.", "r²SCAN relaxation, 4 runs (spin-polarised): from 6 s (2 atoms, 6×6×6 k-mesh, 4 steps) to 19 s (2 atoms, 14×14×14 k-mesh, 5 steps) on 4 vCPUs, summing to 41 s.", "r²SCAN relaxation (8 atoms, 140 k-points, spin-polarised, 7 steps): 15 s on 16 vCPUs (Intel Xeon).", "r²SCAN single point with band energies, 2 runs (8 atoms, 432 k-points, spin-polarised): 10 s (bands at 42 k-points) and 15 s (bands at 193 k-points) on 16 vCPUs (Intel Xeon).", "r²SCAN single point with band energies (8 atoms, 432 k-points, bands at 10 k-points, spin-polarised): 31 s on 4 vCPUs (Intel Xeon).", "The learned potential PET-OMat, relaxations of the shaken end members, with the choice of their supercell (64 atoms): 65 s on 4 vCPUs (Intel Xeon).", "icet and the learned potential PET-OMat, search for a special quasirandom structure, and its relaxation to start DFT from, 2 runs (64 atoms): 23 s to 1.9 min each on 4 vCPUs.", "HSE06 single point with band energies (64 atoms, 4 k-points, bands at 2 k-points, spin-polarised): 4.6 min on 32 vCPUs (Intel Xeon).", "Together these used 12 vCPU-hours.", "Its runs, timed or not, include those on its pure end members."]}}